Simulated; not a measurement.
{"formula": "GaPoI", "space_group": "Pnnm", "property": "relaxed structure and formation energy", "method": {"name": "r²SCAN+rVV10", "program": "our DFT code", "known_error": "On layered crystals in our tests, it missed measured formation enthalpies by 0.08 eV per atom and volumes by 1.9% on average."}, "notes": ["The values with spin–orbit coupling rest on a further run, with no atom moved. All the others leave it out. In our tests on six compounds, our DFT code and VASP differed by 0.01 eV per atom on average in the coupling's effect on the formation energy.", "The hull is built from a list of measured and predicted phases of these elements, in the same method. Most of those were relaxed by a learned potential and then loosely by DFT, which in a few left the potential's cell as it was.", "Without spin–orbit coupling, which lowers free atoms of Tl, Pb, Bi and Po, the cohesive energy is too high.", "The density takes Po's mass number as 209.", "Nearly all the compounds of Po from which the hull is built are copies of like elements' compounds, so a missing competing phase is likelier than usual.", "Polonium has no stable isotope, so this crystal is radioactive.", "Without spin–orbit coupling, the gap in r²SCAN+rVV10 of a compound of Pb, Bi or Po can be far wider than the real one, as it is in PbTe and Bi₂Te₃.", "With spin–orbit coupling a gap in r²SCAN+rVV10 is usually too narrow, so it needn't be nearer the real one than the gap without."], "values": {"formation_energy_eV_per_atom": -0.402, "energy_above_hull_meV_per_atom": 0, "cohesive_energy_eV_per_atom": 2.71, "band_gap_eV": 1.49, "gap_is_direct": true, "least_direct_gap_eV": 1.49, "density_g_per_cm3": 6.29, "volume_Å3_per_atom": 35.7, "magnetic_order": "none", "formation_energy_with_spin_orbit_eV_per_atom": -0.345, "band_gap_with_spin_orbit_eV": 0.92, "least_direct_gap_with_spin_orbit_eV": 0.92, "dimensions_of_bonding": 2, "is_polar": false, "nearest_neighbours_Å": {"Ga–I": 2.57, "Ga–Po": 2.73}, "neighbours": {"Ga": "1 I at 2.57 Å and 3 Po (1 at 2.73 and 2 at 2.75 Å)", "Po": "3 Ga (1 at 2.73 and 2 at 2.75 Å)", "I": "1 Ga at 2.57 Å"}, "lowest_mixture_of_other_formulas": [{"formula": "Ga3Po3I", "space_group": "Pnma", "share_of_atoms": 0.583, "formation_energy_eV_per_atom": -0.335, "structure_is_by_analogy": true}, {"formula": "GaI3", "space_group": "P2_1/c", "share_of_atoms": 0.333, "formation_energy_eV_per_atom": -0.543, "structure_is_from": "the Materials Project"}, {"formula": "Po", "space_group": "P3_221", "share_of_atoms": 0.083, "formation_energy_eV_per_atom": -0.024, "lies_below_the_elements_reference": true, "structure_is_by_analogy": true}], "energy_above_that_mixture_meV_per_atom": -24}, "structure": {"cell": {"a": 6.268, "b": 16.116, "c": 4.241}, "sites": [["Ga", "4g", 0.01, 0.1964, 0], ["Po", "4g", 0.2447, 0.339, 0], ["I", "4g", 0.2698, 0.0728, 0]], "relaxed_in": "r²SCAN+rVV10", "before_relaxation": {"source": "a guess, made by putting other elements into another crystal's structure, with its cell estimated from like compounds, by learned potentials and a fit to DFT's volumes", "space_group": "Pnnm", "cell": {"a": 6.197, "b": 18.032, "c": 4.237}, "sites": [["Ga", "4g", 0.048, 0.1985, 0], ["Po", "4g", 0.2772, 0.3267, 0], ["I", "4g", 0.2871, 0.083, 0]]}}, "notes_on_the_results": {"notes": ["DFT reaches this structure both by itself and after a learned potential has taken the relaxation's first steps. No distortion of lower symmetry was looked for, except any that an order of spins or orbitals brings, so the crystal may be unstable against one.", "The strongest bonds, judged by their lengths, form layers, and the shortest contact between those is I–I at 3.72 Å.", "The formation energy is relative to α-Ga, simple cubic Po and solid I₂.", "Another structure of this formula, one built by analogy with a form of InTeI, in space group P2_1/c, lies 5 meV per atom above the crystal, which counts as a tie, and its volume is about 2% larger.", "No moments survive from a start with parallel spins.", "The band gap is direct, at Γ."]}, "run_times": {"relaxation_and_ground_state": ["The learned potential PET-MAD, first guess at the structure, which DFT may not use (12 atoms): 10 s on 4 vCPUs (Intel Xeon).", "Our DFT code, r²SCAN+rVV10 single point, 3 runs (12 atoms): from 35 s (16 k-points) to 94 s (18 k-points, spin-polarised) on 4 vCPUs (Intel Xeon), summing to 3.7 min.", "Our DFT code, r²SCAN+rVV10 relaxation, 3 runs (12 atoms): from 3.0 min (16 k-points, 9 steps) to 15 min (24 k-points, 22 steps) on 4 vCPUs, summing to 24 min.", "Our DFT code, r²SCAN+rVV10 relaxation (12 atoms, 100 k-points, 2 steps): 64 s on 16 vCPUs (Intel Xeon).", "Our DFT code, r²SCAN+rVV10 single point with band energies (12 atoms, 24 k-points, bands at 47 k-points): 26 s on 16 vCPUs (Intel Xeon).", "Our DFT code, r²SCAN+rVV10 single point with band energies, 2 runs (12 atoms, 24 k-points): 27 s (bands at 6 k-points) and 54 s (bands at 4 k-points) on 4 vCPUs.", "Our DFT code, r²SCAN+rVV10+SOC single point with band energies, 2 runs (12 atoms, 16 k-points): 2.8 min (bands at 13 k-points) and 18 min (with a search for the band edges over many further k-points) on 16 vCPUs (Intel Xeon).", "Together these used 7.8 vCPU-hours."]}}